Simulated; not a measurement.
{"formula": "HfRuSn", "space_group": "P-62m", "property": "Mössbauer parameters", "of": {"nucleus": "99Ru"}, "method": {"name": "r²SCAN", "program": "dft", "known_error": "In our tests its isomer shifts missed 11 measured ones by 0.06 mm/s on average, of a range of 1.9."}, "notes": ["The parameters are for atoms at rest. Velocities are for the γ ray of 89.4 keV. The coupling is eQVzz, for the excited level's tabulated quadrupole moment Q of +231 mb (Stone, IAEA, INDC(NDS)-0833, 2021). A site's number counts its element's sites in the structure's order.", "The isomer shift is against Ru metal, from the density at the nucleus by a straight line that is fitted to the measured shifts of 11 sites. Four of those are complex ions, which we calculated in salts of our own choice. We haven't compared this nucleus's calculated couplings with measured ones.", "Spin–orbit coupling is left out, which can move the gradients at and beside Hf and Sn. In our tests it moved some heavy elements' by next to nothing, and Bi's in Bi₂Se₃ by over half."], "values": {"sites": {"Ru1": {"isomer_shift_mm_per_s": -0.5, "quadrupole_coupling_mm_per_s": 1.49, "Vzz_1e21_V_per_m2": 19.3, "asymmetry": 0, "Vzz_axis": "along c"}, "Ru2": {"isomer_shift_mm_per_s": -0.24, "quadrupole_coupling_mm_per_s": 0.88, "Vzz_1e21_V_per_m2": 11.4, "asymmetry": 0, "Vzz_axis": "along c"}}, "mean_isomer_shift_mm_per_s": -0.33}, "structure": {"cell": {"a": 7.613, "c": 3.298}, "sites": [["Hf", "3f", 0.388, 0, 0], ["Ru", "1a", 0, 0, 0], ["Ru", "2d", "1/3", "2/3", 0.5], ["Sn", "3g", 0.7191, 0, 0.5]], "relaxed_in": "r²SCAN", "starting_structure": "a calculated one from the Alexandria database"}, "ground_state": {"method": "r²SCAN", "program": "dft", "energy_above_hull_meV_per_atom": 35, "magnetic_order": "none"}, "notes_on_the_results": {"notes": ["By Löwdin's projections, Ru1's d orbitals hold 7.57 electrons, and dxy + dx²−y² − (dxz + dyz)/2 − dz² is +0.26, with z along the axis of Vzz; Ru2's d orbitals hold 7.46 electrons, and dxy + dx²−y² − (dxz + dyz)/2 − dz² is +0.16, with z along the axis of Vzz. These counts move charge from anions to cations, so they compare only between sites with like neighbours, and to about 0.03 electron. A positive imbalance makes Vzz more positive, but uneven p orbitals, which aren't counted, often outweigh it."]}, "run_times": {"this_property": ["r²SCAN single point with electric field gradients (9 atoms, 3,025 k-points): 45 s on 16 vCPUs (Intel Xeon).", "r²SCAN single point with electric field gradients (9 atoms, 1,539 k-points): 70 s on 4 vCPUs (Intel Xeon).", "r²SCAN single point (9 atoms, 735 k-points): 81 s on 4 vCPUs (Intel Xeon).", "Together these used 22 vCPU-minutes."]}}